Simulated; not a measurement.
{"formula": "CuRhS2", "space_group": "P2_1/m", "property": "relaxed structure and formation energy", "method": {"name": "r²SCAN", "program": "dft", "known_error": "On compounds other than oxides and halides in our tests, it missed measured formation enthalpies by 0.06 eV per atom and volumes by 1.6% on average. Its competing phases and elements may have used any of our builds. Put on one zero, their energies agreed within 0.13 meV per atom in nine of ten, but about one magnetic run in fifty ended in another state."}, "notes": ["A learned potential took the relaxation's first steps, and DFT finished it. No distortion of lower symmetry was looked for, except any that an order of spins or orbitals brings, so the crystal may be unstable against one.", "The hull is built from a list of measured and predicted phases of these elements, in the same method. Most of those were relaxed by a learned potential and then loosely by DFT, which in a few left the potential's cell as it was.", "In our tests the cohesive energies of 22 transition metals missed by 0.4 eV per atom on average, and a compound carries its elements' errors in proportion.", "A label such as S1 counts that element's sites, in the structure's order.", "The formation energy is relative to fcc Cu, fcc Rh and orthorhombic S₈.", "Our list of phases has no other structure of this formula, so none was compared.", "r²SCAN puts Cu's and Ag's filled d levels too high, so such a compound's gap is typically 0.6 to 1.1 eV too narrow, and can close."], "values": {"formation_energy_eV_per_atom": -0.461, "energy_above_hull_meV_per_atom": 44, "cohesive_energy_eV_per_atom": 4.27, "band_gap_eV": 0.85, "gap_is_direct": false, "least_direct_gap_eV": 1.11, "density_g_per_cm3": 5.31, "volume_Å3_per_atom": 18.03, "magnetic_order": "none", "dimensions_of_bonding": 3, "is_polar": false, "nearest_neighbours_Å": {"Cu–S": 2.14, "Rh–S": 2.35}, "neighbours": {"Cu": "2 S at 2.14 Å (162° apart) and 2 Cu at 2.87 Å", "Rh": "6 S (1 at 2.35, 4 at 2.37 and 1 at 2.40 Å) [RhS₆ octahedron, angles 83 to 100°]", "S1": "1 Cu at 2.14 Å and 3 Rh (1 at 2.35 and 2 at 2.37 Å)", "S2": "1 Cu at 2.14 Å and 3 Rh (2 at 2.37 and 1 at 2.40 Å)"}, "shortest_distances_of_other_pairs_Å": {"Rh–Rh": 3.51, "Cu–Rh": 3.76}, "lowest_mixture_of_other_formulas": [{"formula": "CuRh2S4", "space_group": "Fd-3m", "share_of_atoms": 0.875, "formation_energy_eV_per_atom": -0.576, "structure_is_from": "the Materials Project"}, {"formula": "Cu", "share_of_atoms": 0.125}], "energy_above_that_mixture_meV_per_atom": 44}, "structure": {"cell": {"a": 6.137, "b": 3.543, "c": 6.939, "beta": 107.12}, "sites": [["Cu", "2e", 0.1854, 0.25, 0.003], ["Rh", "2e", 0.7501, 0.25, 0.4913], ["S", "2e", 0.1352, 0.25, 0.684], ["S", "2e", 0.3475, 0.25, 0.3221]], "relaxed_in": "r²SCAN", "before_relaxation": {"source": "a calculated one from the Alexandria database", "space_group": "P2_1/m", "cell": {"a": 6.214, "b": 3.582, "c": 6.958, "beta": 107.34}, "sites": [["Cu", "2e", 0.1846, 0.25, 0.0034], ["Rh", "2e", 0.7497, 0.25, 0.4903], ["S", "2e", 0.1339, 0.25, 0.6822], ["S", "2e", 0.3481, 0.25, 0.3247]]}}, "notes_on_the_results": {"notes": ["Through its 6 S, Rh shares edges with 6 Rh. That count leaves out Cu.", "No moments survive from a start with parallel spins.", "The band gap is indirect, from a point near k = (0.35, 0, −0.5) to a point near k = (0.29, 0.3, −0.4). The least direct gap lies at a point near k = (0.48, 0, −0.15). Here k is in the reciprocal axes of the conventional cell."]}, "run_times": {"relaxation_and_ground_state": ["The learned potential PET-MAD, first guess at the structure, which DFT may not use (8 atoms): 12 s on 4 vCPUs (AMD EPYC).", "r²SCAN single point, 2 runs (8 atoms): 10 s (72 k-points, spin-polarised) and 13 s (270 k-points) on 4 vCPUs (AMD EPYC).", "r²SCAN relaxation (8 atoms, 72 k-points, 5 steps): 12 s on 4 vCPUs (AMD EPYC).", "r²SCAN single point with band energies (8 atoms, 160 k-points, bands at 253 k-points): 5 s on 16 vCPUs (AMD EPYC).", "r²SCAN single point with band energies (8 atoms, 160 k-points, bands at 67 k-points): 14 s on 4 vCPUs (AMD EPYC).", "Together these used 5.4 vCPU-minutes."]}}